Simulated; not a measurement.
{"formula": "Bi", "space_group": "I4/mmm", "property": "one free layer's structure and bands, and the energy to peel it off the crystal", "method": {"name": "r²SCAN+rVV10", "program": "dft", "known_error": "In our tests its exfoliation energies lay within the wide scatter of measurements for three crystals and 35% under the one measurement for a fourth, and of gapless layers only graphene has been compared, whose work function it put 0.3 eV too low."}, "notes": ["The layer's values leave out spin–orbit coupling.", "The layer was relaxed with about 14 Å of vacuum between its images, keeping its symmetry, and wasn't tested for distortions or unstable vibrations. Its cell is converged to about 0.3% by its stress, with any steps made between relaxations in fixed cells.", "The space group and the ground state are the bulk crystal's, as are the sizes of the errors in the later notes, though their warnings about the method hold for the layer too."], "caution": "Some of these results are doubtful; see the notes after them.", "values": {"exfoliation_energy_meV_per_Å2": 37.7, "exfoliation_energy_meV_per_atom": 200, "layer_band_gap_eV": 0.0, "layer_states_at_fermi_level_per_eV_per_atom": 0.37, "layer_work_function_eV": 3.78, "layer_magnetic_order": "none", "layer_thickness_between_outermost_nuclei_Å": 2.96, "layer_strain_when_freed_percent": 1.0, "layer_spacing_in_the_crystal_Å": 6.34, "shortest_contact_between_layers_Å": 4.02}, "structure": {"free_layer": {"layer_group_in_its_standard_setting": "p4/mmm", "cell": {"a": 3.287, "b": 3.287, "gamma": 90.0}, "columns": ["element", "x", "y", "height_Å"], "atoms": [["Bi", 0.0, 0.0, -1.48], ["Bi", 0.0, 0.0, 1.48]], "relaxed_in": "r²SCAN+rVV10"}, "bulk_crystal": {"cell": {"a": 3.253, "c": 12.673}, "sites": [["Bi", "4e", 0, 0, 0.1202]], "relaxed_in": "r²SCAN+rVV10", "starting_structure": "a calculated one from the Open Quantum Materials Database"}}, "ground_state": {"method": "r²SCAN+rVV10", "program": "dft", "energy_above_hull_meV_per_atom": 79, "magnetic_order": "none"}, "notes_on_the_results": {"notes": ["The shortest contact between the crystal's layers is Bi–Bi, which may be partly a chemical bond, unlike those in the van der Waals crystals of our tests.", "The remaining notes are on the crystal's structure and ground state.", "The crystal's relaxation began in space group Fmmm with 2 atoms in the primitive cell, and ended within 0.03 Å of the higher symmetry of space group I4/mmm.", "The crystal lies 79 meV per atom above another structure of this formula, a measured one (COD 9009658) in space group R-3m.", "Spin–orbit coupling takes the ground state's density of states at the Fermi level from 0.48 to 0.67 per eV per atom. So large a change may come from a sharp peak, and is then unreliable."]}, "run_times": {"this_property": ["r²SCAN+rVV10 single point, 3 runs (2 atoms): from 7 s (289 k-points, cell with vacuum) to 30 s (3,179 k-points) on 4 vCPUs (Intel Xeon), summing to 48 s.", "r²SCAN+rVV10 single point (2 atoms, 3,179 k-points): 8 s on 16 vCPUs (AMD EPYC).", "r²SCAN+rVV10 relaxation in a fixed cell, 3 runs (2 atoms, 289 k-points, cell with vacuum): from 7 s (2 steps) to 16 s (5 steps) on 4 vCPUs (Intel Xeon), summing to 32 s.", "r²SCAN+rVV10 single point with band energies (2 atoms, 289 k-points, bands at 141 k-points, cell with vacuum): 23 s on 4 vCPUs (Intel Xeon).", "Together these used 9.0 vCPU-minutes."]}}